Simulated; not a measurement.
{"material": "amorphous Ge₄₀As₂₅S₃₅", "nominal_atomic_percent": {"As": 25.0, "Ge": 40.0, "S": 35.0}, "how_its_cells_were_made": "A learned potential (a NEP) cooled 6 melts of about 100 atoms (starting temperature 1200 K) at 0.7 K/ps, under 0.3 GPa, and another, PET-MAD, annealed them. VASP, in r²SCAN+rVV10 without spin, then relaxed each glass's atoms and volume at 0 K. The melts were cooled under a load, which was chosen to bring six trial glasses near their measured densities. So fast a quench leaves more disorder than a real glass has, and the composition may really crystallise or unmix.", "cell": "Number 1 of 6. One cell's values scatter about the glass's.", "atoms_in_the_cell": {"As": 24, "Ge": 39, "S": 34}, "structure": {"method": "A learned potential's quench, last relaxed in r²SCAN+rVV10 by our DFT code.", "cubic_cell_side_angstrom": 13.216, "positions_angstrom": {"As": [[12.31, 9.07, 1.02], [8.75, 7.53, 1.08], [2.39, 0.9, 7.53], [10.18, 4.25, 9.87], [12.16, 3.32, 11.09], [10.67, 8.06, 2.57], [0.04, 5.46, 9.26], [5.04, 9.22, 11.12], [3.67, 2.26, 1.22], [8.48, 4.6, 11.63], [5.29, 6.8, 2.98], [12.05, 1.85, 9.05], [8.38, 0.94, 12.84], [4.98, 5.34, 10.08], [2.51, 2.85, 4.11], [9.57, 2.35, 1.3], [4.14, 4.71, 1.14], [1.73, 7.18, 11.82], [9.58, 2.03, 8.99], [6.49, 13.18, 0.79], [6.43, 4.01, 0.61], [5.07, 5.86, 5.2], [1.62, 12.61, 5.77], [6.02, 2.07, 2.19]], "Ge": [[12.76, 3.67, 7.53], [11.67, 1.91, 13.15], [0.48, 13.09, 8.82], [2.98, 9.16, 12.48], [10.96, 3.62, 5.84], [0.05, 3.15, 3.02], [7.42, 5.7, 2.15], [11.9, 9.37, 5.55], [8.22, 10.52, 9.38], [9.11, 10.18, 2.82], [6.17, 8.72, 4.23], [4.07, 7.51, 9.39], [0.84, 9.35, 6.92], [12.17, 11.17, 10.25], [5.54, 9.88, 6.41], [2.94, 12.45, 11.47], [2.81, 2.53, 9.91], [1.75, 3.05, 6.52], [3.9, 10.52, 2.72], [9.9, 12.35, 0.07], [11.24, 9.59, 12.06], [4.61, 0.76, 12.62], [10.13, 0.85, 3.2], [2.97, 10.64, 6.4], [7.02, 6.5, 10.77], [8.65, 2.92, 6.69], [3.18, 0.41, 4.26], [7.97, 7.89, 8.77], [5.1, 3.44, 4.57], [11.86, 5.34, 2.9], [9.27, 11.34, 5.19], [12.01, 7.53, 8.86], [5.46, 13.09, 9.09], [9.97, 6.23, 12.61], [3.49, 5.43, 12.08], [6.37, 0.79, 6.67], [7.51, 5.87, 5.43], [0.24, 7.0, 0.53], [2.06, 6.39, 8.15]], "S": [[6.09, 7.73, 12.49], [5.25, 13.02, 4.87], [3.05, 12.54, 2.22], [8.65, 0.36, 4.78], [6.18, 10.44, 2.73], [11.98, 5.34, 13.05], [2.13, 3.68, 11.77], [0.38, 9.13, 9.2], [5.13, 1.74, 10.62], [10.71, 12.02, 2.25], [0.31, 1.82, 1.2], [11.84, 5.56, 5.17], [3.15, 4.54, 7.54], [10.48, 7.75, 10.85], [2.91, 9.46, 4.43], [0.85, 6.23, 2.5], [3.67, 11.61, 9.52], [11.88, 1.74, 4.44], [10.2, 11.6, 9.18], [9.15, 10.35, 12.72], [10.71, 8.16, 7.25], [8.23, 8.01, 4.94], [7.53, 11.0, 7.0], [1.58, 10.91, 12.34], [1.49, 7.3, 6.22], [8.42, 4.55, 3.82], [5.74, 7.98, 7.81], [1.36, 0.76, 10.88], [8.39, 5.22, 7.36], [3.17, 8.81, 1.43], [5.35, 2.83, 6.75], [7.06, 12.22, 10.45], [11.82, 12.95, 12.38], [11.3, 11.57, 6.04]]}}, "density": {"method": "The volume that VASP's r²SCAN+rVV10 gave after the learned potential's quench.", "known_error": "It was about 4% under the measured density in 32 chalcogenide glasses and films.", "g_per_cm3": 4.12}, "thermal_conductivity": {"method": "Calculated by the harmonic theory of Allen and Feldman, in r²SCAN+rVV10 without spin, by our plane-wave PAW DFT code. That relaxed the cell's atoms again at its volume, to 0.003 eV/Å, and found its force constants by perturbation theory, at 300 eV and Γ. They were interpolated to 4×4×4 wavevectors. The long-ranged forces of the Born charges are left out in this cell, where the filled and empty levels at that k-point, which may be a defect's, lie within 0.5 eV, and the levels there are smeared by 0.05 eV. A mode's diffusivity sums its couplings to the others by the heat flux, and we gave that sum's delta function a Gaussian's standard deviation of 0.56 meV, which is four spacings of the lower half of the modes. The modes have Bose–Einstein statistics, and the structure is frozen at every temperature. Anharmonicity, the long free paths of sound waves, any electrons' heat and a film's interfaces are left out.", "known_error": "It usually reads low, and it failed its check on changes. For about 35 chalcogenide glasses and films at room temperature, it gave a median of about 0.75 of the measured value, and 0.6 to 1.15 for eight in ten. Most bulk selenides read about 0.7, as did Ge₂Sb₂Te₅, the best-measured film, while one laboratory's films and two Te-rich glasses mostly read high. It followed the changes among bulk Ge–Ga–Se glasses, but among like tellurides it did worse than assuming none. Other temperatures are unchecked, and many such glasses soften or crystallise below 600 K.", "at_300_k_w_per_m_k": 0.253, "along_x_y_and_z_at_300_k_w_per_m_k": [0.239, 0.265, 0.254], "by_temperature_w_per_m_k": {"100 K": 0.216, "150 K": 0.236, "200 K": 0.245, "250 K": 0.25, "300 K": 0.253, "400 K": 0.255, "500 K": 0.257, "600 K": 0.257}}, "run_times": ["r²SCAN+rVV10 relaxation, perturbation theory and Allen–Feldman sums in our DFT code (97 atoms): 396 s on 16 vCPUs (AMD EPYC)."]}